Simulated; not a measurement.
{"fragment": "NH2", "formula": "H2N", "covered_by": "(Cp)*, 3 in the cell, or 1.9 a nm²", "abbreviations": {"Cp": "cyclopentadienyl, C5H5"}, "face": "Rh(111)", "about": "Part of a network of reactions for the thermal atomic layer deposition of Rh on itself. The slab was cut from the crystal at rev-vdW-DF2's lattice (a = 3.811 Å), and is 6.6 Å thick, with its lowest 50% of atoms held. In rev-vdW-DF2's tests of this slab with Cl, CO and an adatom, a finer k-mesh than the energies' moved an energy of adsorption by up to 0.01 eV (0.6%), a wider cell (where the site was the same) by 0.04 eV (2.1%), and more held layers by 0.06 eV (3.0%), where the percentages are of those energies' mean size. The clean slab has no moment in rev-vdW-DF2, but r²SCAN+rVV10 has a magnetic state that is 3 meV an atom lower, which isn't used.", "method": "Plane-wave PAW DFT in our DFT code. rev-vdW-DF2 made the structures and vibrations, from starts that learned potentials proposed, and r²SCAN+rVV10, optB88-vdW and RPBE are single points on those structures. optB88-vdW is close kin to rev-vdW-DF2, so their agreement shows little. RPBE has no dispersion, so it binds large fragments too weakly, to the slab and to each other. A star marks what is adsorbed. Energies are electronic, with no zero-point energy unless they say so. PET-MAD ran with D3 dispersion. The slab is Rh100, with its lowest 50 atoms held, in a cell of 1.57 nm² by 22.5 Å, with a dipole correction. Its k-mesh is 2×2 shifted for structures and 3×3 for energies, which are extrapolated from a Gaussian smearing of 0.2 eV. Each energy had a search for lower electronic states. rev-vdW-DF2's also tested for a magnet, and the other methods have spin only where it found one. In a bond or a structure the slab's atoms are marked (s) and the layer's (l), and z is from the slab's highest atom under the layer alone. Atoms count as bonded within 1.22 times the sum of their covalent radii plus 0.1 Å, and hollows of different stacking aren't told apart. Wavenumbers are with the slab held still, so by the reduced mass the stretch of a bond to one of its atoms is too low, by up to about half where that atom is much the lighter. The layer is held still too, so the stretch of a heavy atom's bond to one of its light atoms can be several times too low. The layer's copies are spectators, and whatever the equation names is added to them. Every structure has that same count, which stay whole on the slab but are arranged anew, and its energy is taken against the layer alone, as its own search arranged it, which needn't be the lowest way. What is added can squeeze the spectators into the rest of a small cell, which can cost more than on a wide face at this coverage. Only a metal atom that is added, bare or in a complex, may bond to spectators, and not if one of its ligands is their like. Any other bond to one counts as another species, and so as another step. Whether such a layer would form, or last at a process's temperature, isn't tested here.", "the_layer_alone_in_rev-vdW-DF2": {"copies_by_their_bonds": {"C to 1 Rh (×5)": 3}}, "known_errors": ["Against 9 binding energies of H, O and small molecules on Ru, Rh and Ir, derived from measurements, the mean absolute error was 0.33 eV (29% of the mean size) in rev-vdW-DF2, 0.49 (43%) in r²SCAN+rVV10, 0.33 (29%) in optB88-vdW and 0.29 (25%) in RPBE. In rev-vdW-DF2, all of them were too strong. RPBE's error is mostly that of NH₃ and two alkanes, which it binds too weakly or not at all. In rev-vdW-DF2, 7 differences between them of over 0.2 eV (0.61 on average) were 25% off, and 100% had the right sign. So rev-vdW-DF2 missed our pass mark (0.2 eV and 25%, with differences under 50% off and 85% right in sign). Trends between faces are barely tested. No measured case had a halogen, a precursor or a large ligand, or was on Mo or a compound.", "That check is of clean faces. Among spectators only two values were checked, water's binding among O on Ru and CO's barrier to burning among O on Rh (with 0.44 of a layer, against the measured 0.5), and the mean absolute error was 0.18 eV (20% of the mean size) in rev-vdW-DF2, 0.33 (37%) in r²SCAN+rVV10, 0.18 (21%) in optB88-vdW and 0.27 (30%) in RPBE. These are too few for a pass.", "A lower arrangement may exist. A fragment that is no step's reactant has seldom had such a start.", "Of 161 random states and tops on covered faces, a search twice as long from another seed found one lower by over 0.1 eV for 29 (18%), by 1.12 eV at most, and only a higher one for 25. It found one for 1 of the 2 that had none.", "In 14 random cases with no spin in the narrower cells, VASP's r²SCAN+rVV10 gave the saddles' heights over their two ends within 0.008 eV of this program's on average (1.0% of their mean size), and 0.04 eV at worst."], "search": "The learned potential PET-MAD relaxed 69 starts, and then 32 changes to the lowest. Some were set aside, as it bonded to a spectator (4 starts); a spectator broke up (2 starts). Another learned potential relaxed the lowest again. DFT relaxed 4 of the proposed structures.", "reaction": "NH3(g) → NH2* + 0.5 H2(g)", "its_energy_eV": {"covered": {"rev-vdW-DF2": -0.32, "r²SCAN+rVV10": -0.4, "optB88-vdW": -0.33, "RPBE": 0.27, "range": "0.67 eV, 203% of their mean size (0.08 eV without RPBE)", "signs": "differ, but only by RPBE's"}, "clean": {"rev-vdW-DF2": -0.48, "r²SCAN+rVV10": -0.57, "optB88-vdW": -0.48, "RPBE": 0.08}}, "rise_from_the_clean_face_eV": {"rev-vdW-DF2": 0.17, "r²SCAN+rVV10": 0.17, "optB88-vdW": 0.15, "RPBE": 0.19, "range": "0.04 eV, 24% of their mean size (0.02 eV without RPBE)", "signs": "agree"}, "in_rev-vdW-DF2": {"bonded": "N to 2 Rh", "bonded_on_the_clean_face": "N to 2 Rh", "bonds_to_the_slab_Å": {"N1–Rh(s)": [2.07, 2.07]}, "own_bonds_Å": {"N1–H2": 1.02, "N1–H3": 1.02}, "bader_charge_e": -0.27, "bader_charges_e": {"N1": -0.98, "H2": 0.35, "H3": 0.36}, "work_function_eV": {"the_layer_alone": 4.02, "with_it": 3.83}, "wavenumbers_cm-1": "176 316 462 617 647 688 1463 3318 3414", "to_the_nearest_spectators_Å": ["H2–H(l) 2.68", "N1–H(l) 3.80", "H3–H(l) 3.81"], "structure_Å": "N1 0.00 0.00 1.52; H2 0.00 -0.84 2.11; H3 0.00 0.84 2.11; Rh(s) -1.34 0.04 -0.07; Rh(s) 1.32 0.05 -0.08; H(l) 0.53 -3.45 2.38; H(l) -3.67 -0.15 2.48; H(l) 0.99 4.50 2.49"}, "notes": ["Some of the clean face's values are from a cell of another width."], "run_times": ["a search for a fragment's layers with the learned potential PET-MAD (160 atoms): 1,438 s on 16 vCPUs (AMD EPYC).", "anneals by molecular dynamics, and relaxations with a learned potential, and not DFT (130 atoms): 100 s on one shared H100.", "relaxations with a learned potential, and not DFT, 2 runs (130 to 133 atoms): 1 to 2 s each on one shared H100.", "rev-vdW-DF2 relaxation of a slab in our DFT code, 9 runs (130 to 133 atoms): 116 to 284 s each on 16 vCPUs (AMD EPYC, Intel Xeon).", "rev-vdW-DF2 single point on a slab in our DFT code, with a search for lower electronic states, 4 runs (130 to 133 atoms): 82 to 2,290 s each on 16 vCPUs (AMD EPYC, Intel Xeon).", "a search for a fragment's poses with the learned potential PET-MAD (103 atoms): 96 s on 16 vCPUs (AMD EPYC).", "a search for a fragment's poses among spectators with the learned potential PET-MAD (133 atoms): 420 s on 16 vCPUs (Intel Xeon).", "r²SCAN+rVV10 single point on a slab in our DFT code, with a search for lower electronic states, 2 runs (130 to 133 atoms): 378 to 442 s each on 16 vCPUs (AMD EPYC).", "optB88-vdW single point on a slab in our DFT code, with a search for lower electronic states, 2 runs (130 to 133 atoms): 112 to 140 s each on 16 vCPUs (AMD EPYC).", "RPBE single point on a slab in our DFT code, with a search for lower electronic states, 2 runs (130 to 133 atoms): 113 to 123 s each on 16 vCPUs (AMD EPYC, Intel Xeon).", "rev-vdW-DF2 force constants of an adsorbate by finite differences in our DFT code (133 atoms): 969 s on 16 vCPUs (Intel Xeon)."]}